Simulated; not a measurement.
{"material": "amorphous SiO₂/largely crystalline HfO₂ with an oxide layer of 75% Mo and 25% P", "family": "dipole layers between amorphous silica and largely crystalline hafnia", "design": {"dopant": "Mo", "codopant": "P", "share": 25}, "added_cations_1e14_per_cm2": {"Mo": 5.44, "P": 1.81}, "method": "Learned potentials made this structure. NEP89 quenched the two films, and PET-MAD relaxed them, and then, with every mass set to 25 u, melted the middle of the stack at 5000 K, held it at 3200 K for 4.5 ps, cooled it to 1400 K in 9 ps and then to 100 K, and relaxed it. r²SCAN at 500 eV (PAW, Γ point, dipole correction) then relaxed it for up to 12 steps, towards 0.12 eV/Å. Atoms tagged 0 stayed where the potentials put them, and those tagged 2 moved as one body. The undoped stacks' and crystalline oxides' values were calculated beforehand in the DFT code, with the same PAW files. A threshold shift is the vacuum step of a blank, which is the same stack with a layer of HfO₂, less this stack's. In trials with P alone, no chain of bonds joined the silica to the hafnia in 3 of 16 cells. The shift of such a cell is that of two separate faces with the oxide between them, and not of a bonded gate stack.", "check_against_measurements": "This method missed its check: for six elements, differences between mean shifts were 0.32 V off, where 0.25 was allowed and predicting no change gives 0.44. That supports a large change's direction, and not its size. The other quantities are unchecked. No measured shift was compared for Mo. No measured shift was compared for P.", "limits": "There is no silicon channel, gate metal or fixed charge, and the layer was put at the interface by hand. The potentials have no explicit long-range electrostatics. PET-MAD's energies favour large dipoles more than r²SCAN's do, so it probably exaggerates differences between layers. The slab's free faces can set its gap. The melt's height is fixed by an assumed volume for each oxide, which the added thickness mostly repeats.", "note": "This is one small glass. Its step scatters from glass to glass by 0.6 to 1.2 V, depending on the layer, so only the mean of many is a prediction. A state's shares are as the DFT code divides it among the atoms, and another division would give other shares.", "zero_of_the_shifts": "The blank only adds HfO₂ to HfO₂, which should shift nothing, yet its vacuum step lies 0.26 ± 0.05 V from that of the stack with no layer, for an unknown cause. So the zero of these shifts is unsure by about that much, and those from the blank were mostly more negative than the measured ones. This layer's mean shift is negative from the blank and positive from the stack with no layer, so the calculation doesn't show which way it moves a threshold.", "r2SCAN": {"vacuum_step_hafnia_less_silica_eV": -1.605, "slab_gap_eV": 2.137, "highest_filled_state_shares": {"O": 0.96, "Si": 0.0, "Hf": 0.04, "Mo": 0.0, "P": 0.0}, "lowest_empty_state_shares": {"O": 0.39, "Si": 0.0, "Hf": 0.03, "Mo": 0.59, "P": 0.0}, "threshold_shift_V": 0.808, "largest_force_left_eV_per_angstrom": 0.113, "dopants": {"Mo": {"effective_coordination_number": 3.95, "oxygen_bond_angstrom": 1.784, "share_of_its_oxygens_on_Si": 0.04, "share_of_its_oxygens_on_Hf": 0.5}, "P": {"effective_coordination_number": 3.89, "oxygen_bond_angstrom": 1.526, "share_of_its_oxygens_on_Si": 0.0, "share_of_its_oxygens_on_Hf": 0.62}}, "Si_O_Si_bridges": 47, "oxygens_on_one_Si": 2, "O_O_bonds": 0}, "structure_from_the_learned_potentials": {"cell_angstrom": [10.5, 10.5, 31.0], "elements": "O Si O O Si O O O Si O O O Si Si O O Si O O Si Si Si O O O O O O O Si Si O O Si O Si Si O Si O O O O O O O Si O O Si O Si O Si O Si O O O Si O O O Si O O Si Si O O O O O O Hf O O Hf O Hf O Hf O O Hf O O O O O O Hf O O Hf Hf O O Hf O Hf O O O O O O Hf Hf Hf O Hf O Hf Hf O Hf O O O O Hf O O O Hf Hf O O Hf O O O Hf O O Hf O O O Hf O O O O Mo O O Mo O O O O O Mo O O O O O P P Mo O O O O O O O O O Mo Mo O", "tags": "1110100111100111100000000110110111001101000010001111101001101001000010112221222212112121221121211111221121111122211211221122122112221211122212211111111111111111111111111111111", "positions_angstrom": [[0.234, 8.546, 12.531], [9.643, 9.678, 12.14], [5.979, 6.18, 9.299], [5.727, 4.44, 7.508], [4.999, 8.843, 11.402], [9.86, 3.636, 6.108], [4.069, 10.345, 7.847], [7.819, 7.716, 10.706], [0.732, 1.659, 12.043], [6.849, 3.871, 9.882], [5.843, 7.934, 12.426], [3.89, 1.062, 5.504], [5.192, 7.603, 6.292], [6.071, 1.104, 10.953], [0.866, 4.731, 10.163], [3.219, 5.77, 9.33], [1.614, 6.026, 9.493], [2.062, 2.992, 5.857], [9.553, 6.292, 6.266], [6.739, 4.906, 8.666], [4.602, 10.347, 6.302], [10.162, 10.208, 6.734], [0.714, 2.523, 8.044], [4.682, 3.587, 5.42], [3.867, 2.398, 7.763], [1.9, 8.73, 15.441], [0.164, 5.842, 12.427], [0.279, 1.008, 5.937], [8.905, 2.301, 9.268], [8.528, 8.67, 9.587], [3.622, 2.554, 6.143], [1.474, 7.204, 10.634], [3.744, 9.652, 12.036], [7.474, 7.898, 12.303], [6.201, 0.14, 6.469], [4.479, 6.776, 9.136], [1.061, 7.196, 12.228], [0.612, 1.521, 10.443], [4.22, 1.172, 8.789], [3.224, 0.906, 10.039], [7.399, 4.626, 5.532], [4.439, 8.884, 5.594], [8.222, 4.952, 7.979], [5.248, 6.187, 5.498], [5.678, 1.472, 9.411], [1.017, 6.368, 7.974], [5.783, 4.693, 5.916], [9.318, 7.638, 8.602], [3.089, 0.405, 16.848], [0.048, 4.481, 11.572], [2.21, 1.19, 12.47], [3.476, 0.708, 11.643], [10.14, 0.633, 12.658], [8.778, 4.847, 6.433], [6.091, 9.982, 10.953], [7.301, 9.563, 6.972], [8.658, 9.953, 6.193], [0.598, 3.217, 12.44], [2.272, 7.099, 13.325], [10.303, 7.266, 7.358], [7.438, 1.842, 11.366], [10.142, 0.188, 8.288], [4.367, 7.405, 7.663], [8.089, 3.031, 10.455], [7.586, 9.566, 8.574], [0.325, 8.695, 6.704], [10.347, 1.604, 9.056], [0.586, 2.57, 6.429], [9.015, 4.071, 11.258], [6.732, 8.081, 6.569], [9.443, 9.659, 10.514], [4.394, 7.983, 10.197], [8.667, 9.484, 23.566], [5.167, 6.761, 23.765], [1.668, 8.235, 25.15], [6.915, 10.294, 21.665], [3.409, 1.839, 25.574], [10.414, 0.399, 24.044], [5.16, 4.232, 23.568], [10.414, 5.648, 24.051], [9.752, 6.436, 18.206], [5.169, 8.234, 25.155], [3.432, 5.499, 21.933], [8.019, 6.759, 13.279], [6.915, 0.397, 24.052], [10.105, 8.107, 21.9], [6.913, 1.837, 25.579], [1.671, 6.748, 20.399], [10.417, 9.53, 25.518], [1.665, 6.76, 23.763], [5.361, 0.715, 15.334], [8.773, 6.51, 21.378], [1.664, 1.511, 23.758], [2.927, 4.576, 19.437], [8.661, 2.984, 25.155], [1.672, 8.139, 21.781], [0.586, 8.622, 18.12], [3.766, 8.161, 21.803], [1.7, 0.953, 21.225], [4.212, 7.521, 15.947], [1.662, 2.983, 25.152], [6.92, 9.53, 25.528], [9.33, 4.004, 17.739], [6.031, 5.627, 15.012], [3.417, 7.091, 25.574], [6.891, 2.93, 17.122], [3.457, 0.452, 22.005], [5.022, 6.587, 21.26], [5.199, 7.259, 17.973], [1.363, 6.808, 18.381], [10.414, 1.836, 25.575], [3.415, 5.648, 24.049], [8.666, 6.761, 23.764], [7.832, 6.617, 15.218], [1.664, 4.738, 21.238], [8.664, 1.514, 23.762], [8.918, 8.35, 17.819], [3.53, 5.258, 14.812], [3.419, 9.533, 25.526], [10.418, 7.088, 25.579], [7.115, 7.277, 17.407], [8.81, 9.65, 21.311], [5.172, 9.482, 23.569], [5.165, 1.51, 23.765], [6.875, 6.184, 21.933], [8.668, 8.234, 25.152], [6.914, 5.646, 24.053], [10.424, 5.476, 21.972], [5.502, 8.134, 19.972], [3.414, 0.397, 24.048], [6.905, 4.279, 25.529], [1.671, 9.482, 23.565], [9.596, 1.674, 17.029], [5.161, 2.985, 25.154], [4.016, 10.478, 19.555], [10.365, 0.404, 21.885], [4.95, 9.767, 21.162], [8.656, 4.234, 23.571], [6.919, 7.087, 25.58], [1.662, 4.232, 23.569], [2.55, 9.785, 18.463], [10.407, 4.279, 25.525], [3.41, 4.282, 25.526], [9.217, 7.814, 15.988], [6.601, 8.554, 15.001], [4.413, 4.019, 18.736], [2.634, 2.133, 14.883], [3.679, 2.843, 17.497], [2.626, 7.216, 15.208], [5.224, 5.716, 19.42], [4.793, 5.218, 17.076], [3.152, 7.856, 18.36], [8.514, 4.722, 15.418], [8.574, 5.103, 19.92], [3.856, 1.794, 15.948], [1.702, 9.515, 20.417], [8.397, 8.026, 20.092], [8.205, 9.297, 12.777], [1.223, 1.024, 19.033], [9.138, 10.254, 19.251], [4.814, 4.868, 15.471], [9.601, 4.992, 18.804], [6.334, 9.852, 16.101], [1.698, 2.833, 21.044], [5.302, 9.333, 17.421], [1.729, 6.243, 16.479], [4.85, 1.536, 11.952], [5.206, 2.998, 19.811], [0.546, 4.808, 19.308], [9.375, 2.392, 19.88], [8.101, 2.014, 14.851], [5.006, 3.344, 15.365], [9.938, 1.308, 18.728], [8.302, 3.068, 16.162], [7.882, 10.072, 16.93]]}, "structure_after_r2SCAN": {"cell_angstrom": [10.5, 10.5, 31.0], "elements": "O Si O O Si O O O Si O O O Si Si O O Si O O Si Si Si O O O O O O O Si Si O O Si O Si Si O Si O O O O O O O Si O O Si O Si O Si O Si O O O Si O O O Si O O Si Si O O O O O O Hf O O Hf O Hf O Hf O O Hf O O O O O O Hf O O Hf Hf O O Hf O Hf O O O O O O Hf Hf Hf O Hf O Hf Hf O Hf O O O O Hf O O O Hf Hf O O Hf O O O Hf O O Hf O O O Hf O O O O Mo O O Mo O O O O O Mo O O O O O P P Mo O O O O O O O O O Mo Mo O", "tags": "1110100111100111100000000110110111001101000010001111101001101001000010112221222212112121221121211111221121111122211211221122122112221211122212211111111111111111111111111111111", "positions_angstrom": [[0.218, 8.533, 12.519], [9.602, 9.649, 12.15], [5.978, 6.179, 9.302], [5.727, 4.44, 7.508], [4.992, 8.842, 11.39], [9.86, 3.636, 6.108], [4.069, 10.345, 7.847], [7.821, 7.676, 10.7], [0.708, 1.628, 12.042], [6.842, 3.866, 9.878], [5.819, 7.902, 12.397], [3.89, 1.062, 5.504], [5.192, 7.603, 6.292], [6.061, 1.099, 10.958], [0.875, 4.718, 10.158], [3.219, 5.77, 9.338], [1.614, 6.017, 9.483], [2.062, 2.992, 5.857], [9.553, 6.292, 6.266], [6.739, 4.906, 8.666], [4.602, 10.347, 6.302], [10.162, 10.208, 6.734], [0.714, 2.523, 8.044], [4.682, 3.587, 5.42], [3.867, 2.398, 7.763], [1.769, 8.564, 15.644], [0.143, 5.822, 12.412], [0.279, 1.008, 5.937], [8.898, 2.289, 9.264], [8.513, 8.657, 9.583], [3.622, 2.554, 6.143], [1.455, 7.195, 10.625], [3.74, 9.644, 12.036], [7.445, 7.817, 12.291], [6.201, 0.14, 6.469], [4.479, 6.776, 9.136], [1.022, 7.182, 12.201], [0.596, 1.499, 10.446], [4.22, 1.172, 8.789], [3.217, 0.906, 10.031], [7.399, 4.626, 5.532], [4.439, 8.884, 5.594], [8.222, 4.952, 7.979], [5.248, 6.187, 5.498], [5.677, 1.46, 9.415], [1.017, 6.368, 7.974], [5.783, 4.693, 5.916], [9.318, 7.638, 8.602], [2.891, 0.216, 16.857], [0.047, 4.457, 11.553], [2.183, 1.148, 12.447], [3.462, 0.696, 11.629], [10.101, 0.61, 12.661], [8.778, 4.847, 6.433], [6.096, 9.976, 10.967], [7.301, 9.563, 6.972], [8.658, 9.953, 6.193], [0.592, 3.193, 12.425], [2.216, 7.103, 13.326], [10.303, 7.266, 7.358], [7.427, 1.842, 11.369], [10.142, 0.188, 8.288], [4.367, 7.405, 7.663], [8.078, 3.02, 10.445], [7.586, 9.566, 8.574], [0.325, 8.695, 6.704], [10.347, 1.604, 9.056], [0.586, 2.57, 6.429], [9.016, 4.054, 11.243], [6.732, 8.081, 6.569], [9.392, 9.655, 10.532], [4.386, 7.995, 10.18], [8.369, 9.21, 23.463], [4.87, 6.488, 23.662], [1.37, 7.962, 25.048], [6.638, 10.04, 21.574], [3.111, 1.566, 25.472], [10.116, 0.125, 23.942], [4.863, 3.958, 23.465], [10.116, 5.374, 23.949], [9.547, 6.139, 18.218], [4.872, 7.961, 25.052], [3.129, 5.238, 21.813], [7.896, 6.611, 13.246], [6.617, 0.124, 23.949], [9.819, 7.854, 21.842], [6.615, 1.563, 25.477], [1.269, 6.469, 20.351], [10.12, 9.257, 25.415], [1.367, 6.487, 23.66], [5.075, 0.462, 15.264], [8.49, 6.252, 21.307], [1.366, 1.238, 23.656], [2.542, 4.607, 19.173], [8.364, 2.71, 25.053], [1.375, 7.894, 21.684], [0.377, 8.256, 18.065], [3.467, 7.892, 21.674], [1.433, 0.705, 21.106], [4.05, 7.284, 15.925], [1.364, 2.709, 25.049], [6.623, 9.257, 25.425], [8.862, 3.807, 17.659], [5.743, 5.421, 14.876], [3.119, 6.817, 25.472], [6.51, 2.611, 17.185], [3.16, 0.167, 21.902], [4.745, 6.32, 21.184], [5.02, 7.021, 17.915], [1.171, 6.39, 18.319], [10.116, 1.562, 25.473], [3.117, 5.374, 23.947], [8.368, 6.488, 23.661], [7.596, 6.292, 15.148], [1.365, 4.456, 21.137], [8.366, 1.24, 23.66], [8.738, 8.031, 17.74], [3.254, 5.054, 14.776], [3.122, 9.26, 25.423], [10.121, 6.815, 25.476], [6.924, 6.921, 17.335], [8.535, 9.393, 21.223], [4.875, 9.208, 23.467], [4.867, 1.236, 23.663], [6.59, 5.916, 21.85], [8.37, 7.961, 25.05], [6.616, 5.373, 23.95], [10.121, 5.174, 21.882], [5.277, 7.86, 19.912], [3.116, 0.124, 23.946], [6.607, 4.006, 25.426], [1.373, 9.209, 23.462], [9.338, 1.476, 16.964], [4.864, 2.712, 25.051], [3.714, 10.13, 19.442], [10.09, 0.162, 21.784], [4.665, 9.497, 21.052], [8.358, 3.96, 23.468], [6.621, 6.814, 25.477], [1.364, 3.958, 23.466], [2.238, 9.425, 18.337], [10.109, 4.005, 25.422], [3.112, 4.009, 25.423], [9.029, 7.419, 15.931], [6.442, 8.323, 14.964], [4.059, 3.855, 18.668], [2.387, 1.872, 14.857], [3.408, 2.672, 17.425], [2.445, 7.052, 15.209], [5.0, 5.45, 19.343], [4.587, 4.983, 16.999], [2.932, 7.518, 18.329], [8.093, 4.29, 15.277], [8.253, 4.84, 19.876], [3.631, 1.55, 15.904], [1.407, 9.262, 20.31], [8.132, 7.763, 20.015], [8.198, 9.189, 12.816], [0.959, 0.758, 18.913], [8.902, 9.982, 19.17], [4.553, 4.651, 15.398], [9.272, 4.695, 18.761], [6.218, 9.67, 16.003], [1.646, 2.576, 20.858], [5.202, 9.098, 17.312], [1.464, 6.017, 16.356], [4.833, 1.525, 11.951], [4.659, 2.828, 19.851], [0.196, 4.371, 19.242], [9.14, 2.127, 19.809], [7.61, 1.481, 15.01], [4.755, 3.13, 15.29], [9.681, 1.039, 18.651], [7.884, 2.712, 16.167], [7.774, 9.762, 16.856]]}, "run_times": ["melt and quench of 2 cells with the learned potential PET-MAD, 64 runs (175 atoms): 2,249 to 5,786 s each on 4 vCPUs (AMD EPYC, Intel Xeon).", "r²SCAN relaxation, 127 runs (175 atoms): 171 to 1,363 s each on 16 vCPUs (AMD EPYC, Intel Xeon).", "HSE06 single point, 3 runs (175 atoms): 626 to 751 s each on 16 vCPUs (AMD EPYC).", "r²SCAN relaxation (175 atoms): 1,046 s on 16 vCPUs (Intel Xeon)."]}